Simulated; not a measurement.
{"formula": "Y8C3N", "space_group": "R-3m", "property": "relaxed structure and formation energy", "method": {"name": "r²SCAN+rVV10", "program": "dft", "known_error": "On layered crystals in our tests, it missed measured formation enthalpies by 0.08 eV per atom and volumes by 1.9% on average. Its competing phases and elements may have used any of our builds. Put on one zero, their energies agreed within 0.13 meV per atom in nine of ten, but about one magnetic run in fifty ended in another state."}, "notes": ["A learned potential took the relaxation's first steps, and DFT finished it. No distortion of lower symmetry was looked for, except any that an order of spins or orbitals brings, so the crystal may be unstable against one.", "The hull is built from a list of measured and predicted phases of these elements, in the same method. Most of those were relaxed by a learned potential and then loosely by DFT, which in a few left the potential's cell as it was.", "In our tests the cohesive energies of 22 transition metals missed by 0.4 eV per atom on average, and a compound carries its elements' errors in proportion.", "The states at the Fermi level are averaged over about 0.1 eV.", "A label such as Y1 counts that element's sites, in the structure's order.", "Our list of phases has no other structure of this formula, so none was compared."], "caution": "Some of these results are doubtful; see the notes after them.", "values": {"formation_energy_eV_per_atom": -0.648, "energy_above_hull_meV_per_atom": 12, "cohesive_energy_eV_per_atom": 5.87, "band_gap_eV": 0.0, "states_at_fermi_level_per_eV_per_atom": 0.49, "unenhanced_sommerfeld_coefficient_mJ_per_K2_per_mol_of_atoms": 1.15, "density_g_per_cm3": 4.72, "volume_Å3_per_atom": 22.34, "magnetic_order": "ferromagnetic", "kind_of_order_is_decided_in_this_method": true, "net_moment_μB_per_formula_unit": 1.38, "dimensions_of_bonding": 2, "is_polar": false, "nearest_neighbours_Å": {"Y–N": 2.45, "Y–C": 2.46}, "neighbours": {"Y1": "3 C at 2.47 Å and 9 Y (3 at 3.40 and 6 at 3.57 Å)", "Y2": "1 N at 2.45 Å, 2 C at 2.46 Å and 9 Y at 3.37 to 3.59 Å", "C": "6 Y (4 at 2.46 and 2 at 2.47 Å) [CY₆ octahedron, angles 86 to 94°]", "N": "6 Y at 2.45 Å [NY₆ octahedron, angles 87 to 93°]"}, "lowest_mixture_of_other_formulas": [{"formula": "Y2C", "space_group": "R-3m", "share_of_atoms": 0.75, "formation_energy_eV_per_atom": -0.428, "structure_is_from": "the Materials Project"}, {"formula": "YN", "space_group": "Fm-3m", "share_of_atoms": 0.167, "formation_energy_eV_per_atom": -2.035, "structure_is_from": "the Materials Project"}, {"formula": "Y", "share_of_atoms": 0.083}], "energy_above_that_mixture_meV_per_atom": 12}, "structure": {"cell": {"a": 7.146, "c": 18.181}, "sites": [["Y", "6c", 0, 0, 0.2415], ["Y", "18h", 0.166, 0.834, 0.5735], ["C", "9d", 0.5, 0, 0.5], ["N", "3b", 0, 0, 0.5]], "relaxed_in": "r²SCAN+rVV10", "before_relaxation": {"source": "a calculated one from the Alexandria database", "space_group": "R-3m", "cell": {"a": 7.172, "c": 18.248}, "sites": [["Y", "6c", 0, 0, 0.2417], ["Y", "18h", 0.1662, 0.8338, 0.5736], ["C", "9d", 0.5, 0, 0.5], ["N", "3b", 0, 0, 0.5]]}}, "notes_on_the_results": {"notes": ["Through its 3 C, Y1 shares edges with 3 Y, and corners with 9 Y (Y–C–Y 93 to 180°). Through its 2 C and 1 N, Y2 shares edges with 3 Y, and corners with 9 Y (Y–N/C–Y 93 to 180°).", "The strongest bonds, judged by their lengths, form layers, and the shortest contact between those is Y–Y at 3.94 Å.", "The formation energy is relative to hcp Y (ferromagnetic in r²SCAN+rVV10, unlike the real metal; the moments lower that metal by about 40 meV per Y atom), graphite and N₂ molecules.", "The relaxed crystal is itself among the listed phases, one from Alexandria.", "DFT often gives a metal weak moments that the real one lacks, so this one's may not be real."]}, "run_times": {"relaxation_and_ground_state": ["The learned potential PET-MAD, first guess at the structure, which DFT may not use (12 atoms): 12 s on 4 vCPUs (Intel Xeon).", "r²SCAN+rVV10 single point, 9 runs (12 atoms): from 11 s (5×5×5 k-mesh, light settings) to 41 s (5×5×5 k-mesh, spin-polarised, light settings) on 4 vCPUs, summing to 3.6 min.", "r²SCAN+rVV10 single point, 3 runs (spin-polarised): from 11 s (12 atoms, 7×7×7 k-mesh) to 14 s (24 atoms, 64 k-points, light settings) on 16 vCPUs, summing to 38 s.", "r²SCAN+rVV10 relaxation (12 atoms, 162 k-points, spin-polarised, 5 steps): 13 s on 16 vCPUs (AMD EPYC).", "r²SCAN+rVV10 relaxation (12 atoms, 162 k-points, 5 steps): 13 s on 4 vCPUs (Intel Xeon 6975P-C).", "r²SCAN+rVV10 single point with band energies (12 atoms, 7×7×7 k-mesh, bands at 101 k-points, spin-polarised): 52 s on 4 vCPUs (Intel Xeon 6975P-C).", "Together these used 33 vCPU-minutes."]}}